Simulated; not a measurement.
{"formula": "BaNb2O4", "space_group": "Pbcm", "property": "point defect", "of": {"defect": "Ba vacancy"}, "method": {"name": "r²SCAN supercell at one k-point, searched from several starting structures in PBEsol, corrected for its size, and set against HSE06's band edges", "program": "VASP 6.6.1, with our DFT code for the band edges and the permittivity, and pydefect 0.10.1 for the correction"}, "notes": ["Charges from +2 to −2 were calculated, in a supercell of 112 atoms whose images lie 11.8 Å apart. There, at one mean-value k-point, away from Γ, VASP relaxed eleven defect structures with PBEsol, and then, with r²SCAN, the best at each charge that the defect held. A relaxation stops, often at its first step in the second functional, once it is predicted to gain under 4 meV more in the first or 8 meV in the second, and that gain is counted. One that runs out of steps may have up to 50 meV left. The size correction (after Kumagai and Oba) uses a static permittivity of 10.6 to 15.6 by axis.", "Two or more of the vacancy's holes can bond the anions around it in many ways, and the search began from few of those. In our tests on cations' vacancies a wider one lowered some states by over 1 eV, and changed the stable charges of 25 of 38, mostly by adding a positive one low in the gap. So at the charges that hold that many holes the energy may be too high, and a stable charge or a level may be missing or wrong. Whether a charge more positive than −1 is stable isn't known, since that turns on an energy that this method can't give."], "caution": "Some of these results are doubtful; see the notes after them.", "structure": {"cell": {"a": 5.12, "b": 13.248, "c": 5.907}, "sites": [["Ba", "4d", 0.2085, 0.0038, 0.25], ["Nb", "4c", 0.3481, 0.25, 0], ["Nb", "4d", 0.1533, 0.748, 0.25], ["O", "4d", 0.4815, 0.6519, 0.25], ["O", "4d", 0.4882, 0.8451, 0.25], ["O", "8e", 0.0127, 0.1513, 0.5045]], "relaxed_in": "r²SCAN", "starting_structure": "a guess, made by putting other elements into another crystal's structure, and relaxing or resizing it with learned potentials"}, "values": {"host_band_gap_eV": 1.46, "stable_charges": [-1, -2], "further_charges_may_be_stable": true, "transition_levels": [{"charges": "-1/-2", "above_valence_band_eV": null, "below_conduction_band_eV": null}], "formation_energy_with_fermi_level_at_valence_band_top_eV": {"-1": null, "-2": 0.18}, "formation_energy_with_fermi_level_in_mid_gap_eV": -1.28, "growth_for_these_energies": {"favours_the_defect": "most", "chemical_potentials_from_elements_at_0_K_eV": {"Ba": -2.7}, "in_equilibrium_with": ["the phases into which the crystal would decompose, in its place", "solid BaNbO₃ from the Materials Project", "solid Ba₁₃Nb₁₄O₄₂ from the Materials Project"]}, "opposite_growth": {"chemical_potentials_from_elements_at_0_K_eV": {"Ba": -1.65}, "in_equilibrium_with": ["the phases into which the crystal would decompose, in its place", "elemental Nb", "solid Ba₂Nb₅O₉ from the Materials Project", "solid BaNbO₃ from the Materials Project"], "adds_to_formation_energy_eV": 1.05}}, "ground_state": {"method": "r²SCAN", "program": "our DFT code", "energy_above_hull_meV_per_atom": 44, "magnetic_order": "none"}, "notes_on_the_results": {"notes": ["Aligned by the mean electrostatic potential, HSE06's valence-band top lies 0.26 eV below r²SCAN's, and its conduction-band bottom 0.31 eV above r²SCAN's, whose gap is 0.89 eV with the supercell's settings. Unless it is said below, a deep level stays put while those edges move, so its depth changes by that edge's shift.", "The level (−1/−2) isn't settled: at a charge of −1, its hole might trap itself in so polar a crystal, and no distortion that would trap it was calculated. It isn't known whether the defect can turn positive.", "At a charge of −2, its 6 nearest O (at first 2.52 to 2.76 Å away) move about 0.05 Å outwards.", "These energies put the crystal 44 meV per atom above its competing phases of other formulas, so it is taken as level with them, which narrows the chemical potentials' range or fixes them.", "These further numbers aren't settled. With a calculated band mass of 0.53 free-electron masses, a hydrogen-like model would bind the hole at a charge of −1 by roughly 0.16 eV.", "These numbers aren't settled, and are only for information. With the Fermi level at the valence-band top, the formation energy came out at −0.02 eV or less at a charge of 0 and 0.02 eV or less at −1. A bound isn't a run's energy, but that of the next charge with a weakly bound carrier added.", "O₂ is taken as no richer than at 1000 K and 1 bar, and all else is at 0 K. With the Fermi level less than 1.44 eV below the conduction-band bottom its energy is below zero, so it would form until it had pushed the Fermi level back.", "The remaining notes are on the crystal's structure and ground state.", "At its size, the gap in r²SCAN is typically 20 to 40% too narrow, by our tests, and can be under half the real one."], "on_the_method": {"known_error": "This sort of defect wasn't checked systematically, but donors' levels deeper than 0.1 eV were 0.4 eV from measured ones on average, and anion vacancies' 0.6 eV; formation energies were 0.5 eV off for Schottky and Frenkel pairs, nearly all in halides, and a like calculation of neutral oxygen vacancies was 0.8 eV off."}}, "run_times": {"this_property": ["Our DFT code, r²SCAN single point (28 atoms, 24 k-points): 14 s on 4 vCPUs (Intel Xeon).", "Our DFT code, HSE06 single point with band energies (28 atoms, 36 k-points, bands at 1 k-point): 2.5 min on 32 vCPUs (Intel Xeon).", "Our DFT code, HSE06 single point (28 atoms, 36 k-points): 2.1 min on 32 vCPUs (Intel Xeon).", "Our DFT code, r²SCAN single point with band energies (28 atoms, 64 k-points, bands at 4 k-points): 37 s on 4 vCPUs (Intel Xeon).", "Our DFT code, r²SCAN DFPT Γ-point phonons, permittivity and Born charges with their ground state (28 atoms, 60 k-points, further k-points of its own for the field's response): 2.8 min on 16 vCPUs (AMD EPYC).", "pydefect, finite-size charge corrections, 9 runs: 2 to 3 s each on 4 vCPUs (AMD EPYC), summing to 24 s.", "Its runs, timed or not, include those on the perfect crystal, and any on an element, but not those behind its hull of competing phases."]}}